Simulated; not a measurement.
{"material": "amorphous Si₁₈S₈₂", "family": "chalcogenide glasses", "design": {"Ge": 0, "As": 0, "Sb": 0, "Si": 18, "Ga": 0, "chalcogens": {"S": 100}}, "nominal_atomic_percent": {"Si": 18, "S": 82.0}, "method": "A learned potential (a NEP fitted to r²SCAN-D3) cooled 16 melts of about 400 atoms from 1400 K at 0.5 K/ps in LAMMPS. The melts were cooled under 0.1 GPa, which was then released. The densities and neighbours are the potential's, at 300 K, over the 16 that stayed amorphous. The mean coordination counts an atom's neighbours, which lie within 1.18 times the sum of the covalent radii. The neighbours are counted in the same way. The rest are means over small cells, which the potential quenched faster. r²SCAN-D3 in the DFT code relaxed the atoms without spin, in a cell whose volume the potential had set, and HSE06 was run on the result. A gap lies between a cell's highest filled and lowest empty levels at Γ. The gap without tail states leaves about four orbitals per hundred atoms out of each band. The formation energy is from the elements' crystals, with no correction. The quench is many orders of magnitude faster than any real melt's, and the glass has no hydrogen or pores, so a deposited film may be denser or lighter. This composition may crystallise or unmix when it is really melted. In tests r²SCAN-D3 lowered the potential's resting cells by 20 to 75 meV/atom, so the potential's structures are approximate.", "check_against_measurements": {"summary": "This method's density was compared with 44 bulk chalcogenide glasses. It was 5% low on average and 12% low at worst, and a change between any two was off by 4.4% (root mean square). Between like glasses of one series it did no better than keeping the volume of an atom constant. The error follows the composition, for a reason that is unchecked. Ge–As–Se glasses with at most 25% Ge and at least 60% Se were 6 to 10% too light and GeS₂ 12%, while selenides with 33 to 40% Ge were within 2%, glasses with Ga within about 3%, and tellurides 0 to 5% too light. The number density is the same quantity over the known mean mass, so it has the same errors. No deposited film was compared, and nor was any gap, formation energy or coordination number.", "properties": {"density": {"bar": "met", "least_change_taken_as_resolved": "13%"}, "number density": {"bar": "met", "least_change_taken_as_resolved": "13%"}}}, "density_g_per_cm3": {"mean": 1.749, "standard_error": 0.006}, "atoms_per_nm3": {"mean": 33.597, "standard_error": 0.113}, "mean_coordination": {"mean": 2.365, "standard_error": 0.001}, "formation_energy_ev_per_atom": {"mean": -0.312, "standard_error": 0.002}, "r2scan_gap_ev": {"mean": 2.276, "standard_error": 0.067}, "r2scan_gap_without_tail_states_ev": {"mean": 2.709, "standard_error": 0.024}, "hse06_gap_ev": {"mean": 3.093, "standard_error": 0.066}, "hse06_gap_without_tail_states_ev": {"mean": 3.535, "standard_error": 0.028}, "each_glass_density_g_per_cm3": [1.729, 1.753, 1.794, 1.754, 1.75, 1.779, 1.747, 1.741, 1.771, 1.767, 1.706, 1.762, 1.739, 1.709, 1.728, 1.751], "neighbours": {"Si": {"Si": {"number": 0.031, "distance_angstrom": 2.594}, "S": {"number": 4.0, "distance_angstrom": 2.134}}, "S": {"Si": {"number": 0.878, "distance_angstrom": 2.134}, "S": {"number": 1.122, "distance_angstrom": 2.064}}}, "small_cells": {"asked": 6, "relaxed": 6, "with_hse06": 6, "whose_relaxation_ended_early": 0, "with_crystalline_order": 0}, "run_times": ["a learned potential's quench at 0.5 K/ps in LAMMPS, 4 melts to a run, 4 runs (400 atoms): 5,530 to 6,713 s each on 4 vCPUs (AMD EPYC).", "a learned potential's quench of 6 small cells in LAMMPS (79 atoms): 239 s on 4 vCPUs (AMD EPYC).", "r²SCAN-D3 relaxation, 6 runs (78 to 82 atoms): 132 to 233 s each on 16 vCPUs (AMD EPYC).", "r²SCAN-D3 single point, 6 runs (78 to 82 atoms): 6 to 12 s each on 16 vCPUs (AMD EPYC).", "HSE06 single point, 6 runs (78 to 82 atoms): 14 to 61 s each on 16 vCPUs (AMD EPYC, Intel Xeon)."]}